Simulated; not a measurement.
{"formula": "ScAgSn", "space_group": "P-62m", "property": "electric field gradients and quadrupole couplings", "method": {"name": "r²SCAN", "program": "dft", "known_error": "In our tests on 74 crystals, 83 quadrupole couplings of various elements lay typically 10% from the measured ones, and within 25% four times in five, though small ones can be far off."}, "notes": ["The gradients are for atoms at rest. Vzz is the tensor's principal value of largest size. A coupling is the size of eQVzz/h, for the isotope's tabulated quadrupole moment Q (Stone, IAEA, INDC(NDS)-0833, 2021). A site's number counts its element's sites in the structure's order.", "Spin–orbit coupling is left out, which can move the gradients at and beside Sn. In our tests it moved some heavy elements' by next to nothing, and Bi's in Bi₂Se₃ by over half.", "The remaining notes are on the crystal's structure and ground state.", "A real form can lie above another if it is made at high pressure or temperature. DFT can also misrank two forms, as r²SCAN puts rutile above anatase, and hcp Co above bcc."], "caution": "Some of these results are doubtful; see the notes after them.", "structure": {"cell": {"a": 7.152, "c": 4.328}, "sites": [["Sc", "3f", 0.4316, 0, 0], ["Ag", "3g", 0.7524, 0, 0.5], ["Sn", "1a", 0, 0, 0], ["Sn", "2d", "1/3", "2/3", 0.5]], "relaxed_in": "r²SCAN", "starting_structure": "a calculated one from the Materials Project"}, "values": {"sites": {"Sc": {"Vzz_1e21_V_per_m2": 1.49, "asymmetry": 0.77, "Vzz_axis": "at right angles to c (towards a neighbouring Sn)", "isotope": "45Sc", "quadrupole_coupling_size_MHz": 7.91, "highest_NQR_line_MHz": 1.59}, "Ag": {"Vzz_1e21_V_per_m2": -0.5, "asymmetry": 0.59}, "Sn1": {"Vzz_1e21_V_per_m2": 0.94, "asymmetry": 0.0}, "Sn2": {"Vzz_1e21_V_per_m2": -7.51, "asymmetry": 0.0}}}, "ground_state": {"method": "r²SCAN", "program": "dft", "energy_above_hull_meV_per_atom": 8, "magnetic_order": "none"}, "notes_on_the_results": {"notes": ["At Ag, Sn1 and Sn2, a coarser mesh of k-points may change the gradient by up to a quarter, or by 0.04 × 10²¹ V/m² where it is small.", "The remaining notes are on the crystal's structure and ground state.", "The crystal lies 8 meV per atom above another structure of this formula, one built by analogy with a form of LuAgSn, in space group P6_3mc."]}, "run_times": {"this_property": ["r²SCAN single point with electric field gradients (9 atoms, 2,736 k-points): 19 s on 16 vCPUs (AMD EPYC).", "r²SCAN single point with electric field gradients (9 atoms, 1,215 k-points): 58 s on 4 vCPUs (Intel Xeon).", "Together these used 8.9 vCPU-minutes."]}}